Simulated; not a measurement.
{"formula": "CdSe", "space_group": "P6_3mc", "property": "point defect", "of": {"defect": "Ni on Cd's site", "site": ["Cd", "2a", 0, 0, 0]}, "method": {"name": "r²SCAN+rVV10 supercell at one k-point, searched from several starting structures in PBEsol, corrected for its size, and set against HSE06's band edges", "program": "VASP 6.6.1, with our DFT code for the band edges and the permittivity, and pydefect 0.10.1 for the correction", "known_error": "Twenty-nine levels of Ti to Cu, nearly all in tetrahedral semiconductors, were 0.2 eV from measured ones on average, but both in gaps of over 3.5 eV were 0.8 too high; formation energies were 0.5 eV off for Schottky and Frenkel pairs, nearly all in halides, and a like calculation of neutral oxygen vacancies was 0.8 eV off."}, "notes": ["Charges from +4 to −2 were calculated, in a supercell of 56 atoms whose images lie 11.4 Å apart. There, at one mean-value k-point, away from Γ, VASP relaxed 32 defect structures with PBEsol, and then, with r²SCAN+rVV10, the best at each charge that the defect held. A relaxation stops, often at its first step in the second functional, once it is predicted to gain under 4 meV more in the first or 8 meV in the second, and that gain is counted. One that runs out of steps may have up to 50 meV left. The size correction (after Kumagai and Oba) uses a static permittivity of 9.7 to 9.9 by axis. Of two sites it is on the one that is lowest at a charge of 0, by 0.00 eV in PBEsol. Its other charges were started only there, and on another site its levels may differ.", "Where Ni has a partly filled d or f shell, its levels are less sure, since r²SCAN misplaces such a shell.", "The remaining notes are on the crystal's structure and ground state.", "A crystal with this formula and space group has been made, but this one began from another, predicted structure, and needn't have the same arrangement of atoms."], "caution": "Some of these results are doubtful; see the notes after them.", "values": {"host_band_gap_eV": 1.55, "stable_charges": [1, 0], "transition_levels": [{"charges": "+1/0", "above_valence_band_eV": 0.19, "below_conduction_band_eV": 1.37}], "formation_energy_with_fermi_level_at_valence_band_top_eV": {"+2": 1.18, "+1": 0.44, "0": 0.63, "-1": 2.33}, "formation_energy_with_fermi_level_in_mid_gap_eV": 0.63, "growth_for_these_energies": {"favours_the_defect": "most", "chemical_potentials_from_elements_at_0_K_eV": {"Ni": 0.0, "Cd": -0.73}, "in_equilibrium_with": ["solid NiSe from the Materials Project"]}, "unpaired_electrons": {"+1": 3, "0": 2}, "capture_of_a_carrier": {"charge_before": 1, "captures": "electron", "zero_phonon_line_eV": 1.37, "relaxation_energy_eV": 0.24, "mean_phonon_energy_meV": 20, "huang_rhys_factor": 12.2, "classical_barrier_to_nonradiative_capture_eV": 1.33, "emission_peak_if_radiative_eV": 1.13, "emission_width_at_300_K_eV": 0.27}}, "structure": {"cell": {"a": 4.316, "c": 14.081}, "sites": [["Cd", "2a", 0, 0, 0], ["Cd", "2b", "1/3", "2/3", 0.2501], ["Se", "2a", 0, 0, 0.1877], ["Se", "2b", "1/3", "2/3", 0.4379]], "relaxed_in": "r²SCAN+rVV10", "starting_structure": "a calculated one from the Open Quantum Materials Database"}, "ground_state": {"method": "r²SCAN+rVV10", "program": "our DFT code", "energy_above_hull_meV_per_atom": 0, "magnetic_order": "none"}, "notes_on_the_results": {"notes": ["Aligned by the mean electrostatic potential, HSE06's valence-band top lies 0.27 eV below r²SCAN+rVV10's, and its conduction-band bottom 0.24 eV above r²SCAN+rVV10's, whose gap is 1.04 eV with the supercell's settings. Unless it is said below, a deep level stays put while those edges move, so its depth changes by that edge's shift.", "No negative state was found to be stable in the gap (though the crossing (0/−1) lies only 0.15 eV inside the conduction band).", "At a charge of 0, with two unpaired electrons and 81% of the atoms' spin on one Ni, it has 4 Se at 2.41 Å, where Cd had 4 Se at 2.64 Å. At a charge of +1, with three unpaired electrons and 60% of the atoms' spin on one Ni, it has 4 Se at 2.36 Å, where Cd had 4 Se at 2.64 Å.", "At a charge of +1 the defect can capture an electron from the conduction-band bottom, which frees 1.37 eV. The atoms then move, by 2.9 amu^½ Å in mass-weighted distance, and give 0.24 eV to phonons, so the emission peaks at 1.13 eV. Of that relaxation, 0.08 eV is the correction for the cell's size, mostly for the ions' polarisation beyond it. The motion and its forces are only those within the cell. By the forces that set off that motion, the phonons' mean energy is 20 meV, and so the Huang–Rhys factor is 12. That makes the band 0.16 eV wide at half its height in the cold, and 0.27 eV at 300 K. The two states' parabolas cross 1.3 eV up, which is the classical barrier to capture without light. Any error in HSE06's gap passes into these energies. Stiff modes rule the phonons' mean energy, so the Huang–Rhys factor is a lower bound. This isn't the light of a transition within Ni's own d or f shells, which wasn't calculated. In our tests in GaN, this method's emission peaks were 0.15 to 0.9 eV too low.", "These numbers aren't settled, and are only for information. With the Fermi level at the valence-band top, the formation energy came out at 2.73 eV at a charge of +4.", "With the Fermi level at the valence-band top, the formation energy is 5.09 eV at a charge of −2. By these runs that charge is never stable, and in a larger cell the defect may not keep it.", "At a charge of +2, where it isn't stable, the last carriers may be the band's own, which only so small a cell holds near the defect. The level (+1/0) lies inside r²SCAN's own valence band, and would leave the gap if it moved with that edge to HSE06's. An electron that might trap itself beside it wasn't sought. Places off the site weren't searched at a charge of 0, and so small an ion may lie lower at one. Only the nearest neighbours are listed, so longer bonds may be left out.", "The remaining notes are on the crystal's structure and ground state.", "At its size, the gap in r²SCAN+rVV10 is typically 20 to 40% too narrow, by our tests, and can be under half the real one."]}, "run_times": {"this_property": ["Our DFT code, r²SCAN single point, 2 runs (8 atoms): 8 s (54 k-points) and 14 s (243 k-points) on 4 vCPUs (AMD EPYC).", "Our DFT code, r²SCAN single point with band energies, 3 runs (8 atoms): from 9 s (54 k-points, bands at 3 k-points) to 13 s (54 k-points, bands at 46 k-points) on 4 vCPUs (AMD EPYC), summing to 34 s.", "Our DFT code, HSE06 single point (8 atoms, 98 k-points): 45 s on 16 vCPUs (AMD EPYC).", "Our DFT code, r²SCAN DFPT Γ-point phonons, permittivity and Born charges with their ground state (8 atoms, 147 k-points, 400-point k-mesh for the density and further k-points of its own for the field's response): 86 s on 16 vCPUs (AMD EPYC).", "pydefect, finite-size charge corrections, 34 runs: 2 to 3 s each on 4 vCPUs, summing to 79 s.", "Its runs, timed or not, include those on the perfect crystal, and any on an element, but not those behind its hull of competing phases."]}}